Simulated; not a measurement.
{"formula": "Hf5Si3", "space_group": "P6_3/mcm", "property": "electron–phonon coupling and superconductivity", "method": {"name": "Harmonic phonons and their coupling to the electrons by linear response in PBEsol, with spin–orbit coupling, and then the isotropic Eliashberg equations, with an assumed μ* of 0.13, the conventional value (arXiv:cond-mat/9604124), which we take at the phonons' root mean square energy", "program": "dft", "known_error": "In our tests on 11 heavy superconductors it gave 0.4 to 3.4 times the measured transition temperatures, and typically 0.8 times."}, "notes": ["The mesh of phonons stands for a supercell 16 Å wide. The electrons' smearing of 0.4 eV, with which the phonons were calculated, can hide a weak charge-density wave. For the sums over the Fermi surface, the phonons and their coupling were interpolated onto a much denser mesh.", "With an eighth of the points on the mesh for the Fermi surface, λ comes out within 1%. The full mesh's density of states is within 3% of the converged one. The phonons' own mesh wasn't refined. At q = (0, 0, 0.5) and q = (0.5, 0, 0.5) in the reciprocal axes of the cell that is given, where a distortion would double the primitive cell, the phonons are merely interpolated, so an instability there could be missed.", "A transition temperature of zero means that none was found down to 0.1 K.", "It's in PBEsol since we don't run r²SCAN's linear response with spin–orbit coupling."], "caution": "Some of these results are doubtful; see the notes after them.", "structure": {"cell": {"a": 7.863, "c": 5.479}, "sites": [["Hf", "4d", "1/3", "2/3", 0], ["Hf", "6g", 0.2529, 0, 0.25], ["Si", "6g", 0.6096, 0, 0.25]], "relaxed_in": "r²SCAN", "starting_structure": "a calculated one from the Materials Project"}, "values": {"electron_phonon_coupling_lambda": 0.27, "lambda_by_the_element_that_moves": {"Hf": 0.21, "Si": 0.05}, "three_lowest_branches_share_of_lambda_percent": 9, "most_strongly_coupled_share_of_the_zone_that_gives_half_of_lambda_percent": 45, "superconducting_temperature_K": 0.0, "superconducting_temperature_at_other_mu_star_K": {"0.10": 0, "0.16": 0}, "superconducting_temperature_anisotropic_K": 0.0, "sommerfeld_coefficient_with_phonon_enhancement_mJ_per_K2_per_mol_of_formula_units": 9.3, "states_of_both_spins_at_fermi_level_per_eV_per_atom": 0.39, "plasma_energy_eV": 2.8, "root_mean_square_fermi_speed_1e6_m_per_s": 0.38, "coupling_weighted_logarithmic_mean_phonon_energy_meV": 15, "coupling_weighted_root_mean_square_phonon_energy_meV": 20, "lambda_times_mean_square_phonon_energy_meV2": 110, "phonon_energy_below_which_half_of_lambda_lies_meV": 14, "highest_phonon_energy_meV": 47}, "ground_state": {"method": "r²SCAN", "program": "dft", "energy_above_hull_meV_per_atom": 38, "magnetic_order": "none"}, "notes_on_the_results": {"notes": ["The values aren't for the structure given, but for the one to which it relaxes again in PBEsol without spin–orbit coupling, where its volume is 1.8% smaller."]}, "run_times": {"this_property": ["PBEsol single point, 2 runs (16 atoms): 15 s (45 k-points) and 28 s (441 k-points) on 4 vCPUs (AMD EPYC).", "PBEsol relaxation (16 atoms, 175 k-points, 5 steps): 10 s on 16 vCPUs (AMD EPYC).", "PBEsol+SOC DFPT electron–phonon coupling with its ground state, Boltzmann resistivity and Eliashberg equations (16 atoms, 96 k-points, 12-point q-mesh, 2,592-point fine k- and q-mesh): 56 min on 60 vCPUs (AMD EPYC).", "Together these used 56 vCPU-hours."]}}